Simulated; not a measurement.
{"formula": "CuAsBr", "space_group": "R-3m", "property": "optical response and colour of a metal", "method": {"name": "r²SCAN+rVV10", "program": "dft", "known_error": "In our tests on 21 metals, its reflectance near 633 nm missed the measured one by 4 percentage points in the median, but by 19 to 28 in copper, TiN and AuAl₂, and in an earlier test by 38 in VN."}, "notes": ["The spectrum is that of independent particles, without local fields or spin–orbit coupling. The free electrons' damping isn't calculated, but taken as 0.1 eV. The transitions between bands are smeared by 0.1 eV, and their lifetimes, which would smooth peaks and dips, are left out.", "A reflectance is a flat surface's at normal incidence, and the colour is that of its mirror reflection in daylight. They and ε are means over polarisations. The film is free-standing and has that mean ε, and the sunlight is AM1.5G. The sphere is far smaller than the wavelength, and a value for a range is a mean over photon energy.", "r²SCAN+rVV10 puts the filled d bands of Cu too high, so any transitions from them begin too low, in a true metal by some tenths of an eV. Local fields would change ε most for light polarised perpendicular to its layers.", "The remaining notes are on the crystal's structure and ground state.", "r²SCAN+rVV10 puts Cu's and Ag's filled d levels too high, so such a compound's gap is typically 1 to 2 eV too narrow, and can close."], "caution": "Some of these results are doubtful; see the notes after them.", "values": {"unscreened_plasma_energy_of_free_electrons_eV": null, "polarisation_of_plasmon_and_onset": "none, as they are those of the mean ε", "lowest_plasmon_eV": null, "interband_onset_eV": null, "reflectance_percent": {"450 nm": 27, "550 nm": 28, "633 nm": 28, "650 nm": 29}, "permittivity_at_633_nm": {"ε1": 8.0, "ε2": 5.2}, "interband_ε2": {"0.5 eV": 2.9, "0.75 eV": 3.5, "1 eV": 6.4, "1.25 eV": 7.4, "1.5 eV": 4.3, "2 eV": 5.1, "3 eV": 5.5, "5 eV": 5.0}, "colour_CIELAB": {"L*": 60, "a*": 0, "b*": 0, "C*": 0}, "sunlight_absorbed_by_an_opaque_piece_percent": 71, "daylight_through_a_10_nm_film_percent": 56, "width_of_hyperbolic_range_eV": 0.0, "absorption_of_a_small_sphere_in_water_um2_per_um3": {"400 to 700 nm": 8.7, "700 to 1350 nm": 4.4}, "mean_interband_ε2_from_800_to_2500_nm": 5.1}, "structure": {"cell": {"a": 3.783, "c": 33.184}, "sites": [["Cu", "6c", 0, 0, 0.0786], ["As", "6c", 0, 0, 0.1471], ["Br", "6c", 0, 0, 0.3806]], "relaxed_in": "r²SCAN+rVV10", "starting_structure": "a guess, made by putting other elements into another crystal's structure, and relaxing or resizing it with learned potentials"}, "ground_state": {"method": "r²SCAN+rVV10", "program": "dft", "energy_above_hull_meV_per_atom": 0, "magnetic_order": "none"}, "notes_on_the_results": {"notes": ["In this method it is a semimetal, whose few free carriers depend on how the Fermi level is smeared. Their plasma energy comes out about 0.4 eV, which is too rough to count as a value, and the plasmon gets none either.", "Up to 8 eV, the mean ε₂ of the transitions between bands has local peaks of 7.8 at 1.2 eV, 11 at 3.5 eV and 5.8 at 5.2 eV. It is already over 1 at 0.3 eV, the lowest energy that is looked at, so no onset is given.", "At 633 nm, depending on the polarisation, it reflects 27% across c and 30% along c, a contrast of 3 points.", "Between 0.5 and 5 eV, a small sphere of it in water absorbs with its most prominent peak at 4.21 eV, where its cross-section for each volume is 55 μm² per μm³ and ε is −2.9 + 4.0i for the polarisation that absorbs most. The sphere's plasmon needs ε₁ near −3.5 and a small ε₂.", "From 3.61 eV to 4.39 eV, ε₁ is negative for one polarisation and positive for another, and that is the widest of several such stretches. But to count as hyperbolic it has to be larger in size than ε₂ in both, and no such range is 0.05 eV wide. Within that stretch it comes nearest at 4.05 eV, where ε is 5.0 + 8.0i across c and −5.7 + 8.8i along c.", "The remaining notes are on the crystal's structure and ground state.", "The crystal's relaxation began in space group C2/m with 6 atoms in the primitive cell, and ended within 0.03 Å of the higher symmetry of space group R-3m."]}, "run_times": {"this_property": ["r²SCAN+rVV10 single point with independent-particle optics (6 atoms, 432 k-points, 81 bands, k·p interpolation between the k-points): 98 s on 4 vCPUs (Intel Xeon)."]}}